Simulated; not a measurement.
{"formula": "Ra2GdTaO6", "space_group": "Fm-3m", "property": "electric field gradients and quadrupole couplings", "method": {"name": "r²SCAN", "program": "dft", "known_error": "In our tests on 74 crystals, none a known magnet or with a U, 83 quadrupole couplings lay typically 10% from the measured ones, but small ones can be far off, and in four salts with nearly degenerate d orbitals Fe's Mössbauer splittings were mostly 1.6 to 3 times too large."}, "notes": ["The gradients are for atoms at rest. Vzz is the tensor's principal value of largest size. A coupling is the size of eQVzz/h, for the isotope's tabulated quadrupole moment Q (Stone, IAEA, INDC(NDS)-0833, 2021).", "Spin–orbit coupling is left out, which can move the gradients at and beside Gd and Ta. In our tests it moved some heavy elements' by next to nothing, and Bi's in Bi₂Se₃ by over half.", "The gradients are those of the magnetic state, whose order, uneven filling of the orbitals or slight distortion can give a site a gradient or an asymmetry that the structure's symmetry forbids. Where it makes a site's atoms differ, the largest is given. An NQR line leaves out the hyperfine field of that order, which would split it.", "The remaining notes are on the crystal's structure and ground state.", "Nearly all the compounds of Ra from which the hull is built are copies of like elements' compounds, so a missing competing phase is likelier than usual.", "In a wide-gap oxide of Ti, V, Nb, Ta, Mo or W, the gap in r²SCAN is typically 0 to 15% below the measured edge of absorption, by our tests.", "With spin–orbit coupling a gap in r²SCAN is usually too narrow, so it needn't be nearer the real one than the gap without.", "r²SCAN can choose the wrong magnetic order, or give one to a crystal that really has none."], "caution": "The crystal's structure or ground state is in some doubt; see the notes after the results.", "structure": {"cell": {"a": 8.595}, "sites": [["Ra", "8c", 0.25, 0.25, 0.25], ["Gd", "4a", 0, 0, 0], ["Ta", "4b", 0.5, 0.5, 0.5], ["O", "24e", 0.2669, 0, 0]], "relaxed_in": "r²SCAN", "starting_structure": "a guess, made by putting other elements into another crystal's structure, with its cell estimated from like compounds, by learned potentials and a fit to DFT's volumes"}, "values": {"sites": {"Ra": {"Vzz_1e21_V_per_m2": 0.0}, "Gd": {"Vzz_1e21_V_per_m2": 0.0}, "Ta": {"Vzz_1e21_V_per_m2": 0.0}, "O": {"Vzz_1e21_V_per_m2": -0.39, "asymmetry": 0.0, "Vzz_axis": "along ⟨100⟩ (towards a neighbouring Ta)", "isotope": "17O", "quadrupole_coupling_size_MHz": 0.241, "highest_NQR_line_MHz": 0.072}}}, "ground_state": {"method": "r²SCAN", "program": "dft", "energy_above_hull_meV_per_atom": 0, "magnetic_order": "ferromagnetic", "kind_of_order_is_decided_in_this_method": false}, "notes_on_the_results": {"notes": ["Among the atoms of O, Vzz lies along 3 different directions.", "By Löwdin's projections, O's p orbital along the axis of Vzz holds 1.65 electrons, and the two across it 1.67 each on average. These counts move charge from anions to cations, so they compare only between sites with like neighbours, and to about 0.03 electron. In our tests an imbalance of under 0.2 electron followed the gradient poorly.", "The remaining notes are on the crystal's structure and ground state.", "The magnetic order is undecided, since the lowest states are too close to rank with confidence.", "The gap depends on the order: in r²SCAN and on the same k-points, another state, with opposed spins and no net moment, has a gap that is 0.09 eV wider."]}, "run_times": {"this_property": ["r²SCAN single point with electric field gradients (10 atoms, 6×6×6 k-mesh, spin-polarised): 42 s on 4 vCPUs (Intel Xeon).", "r²SCAN single point (10 atoms, 6×6×6 k-mesh, spin-polarised): 34 s on 4 vCPUs (Intel Xeon).", "Together these used 5.1 vCPU-minutes."]}}